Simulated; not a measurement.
{"formula": "La2MgAl", "space_group": "Fm-3m", "property": "relaxed structure and formation energy", "method": {"name": "r²SCAN", "program": "dft", "known_error": "On alloys and other crystals with few anions or none in our tests, it missed measured formation enthalpies by 0.05 eV per atom and volumes by 1.5% on average. Its competing phases and elements may have used any of our builds. Put on one zero, their energies agreed within 0.13 meV per atom in nine of ten, but about one magnetic run in fifty ended in another state."}, "notes": ["A learned potential took the relaxation's first steps, and DFT finished it. No distortion of lower symmetry was looked for, except any that an order of spins or orbitals brings, so the crystal may be unstable against one.", "The hull is built from a list of measured and predicted phases of these elements, in the same method. Most of those were relaxed by a learned potential and then loosely by DFT, which in a few left the potential's cell as it was.", "The states at the Fermi level are averaged over about 0.1 eV.", "The formation energy is relative to double hcp La, hcp Mg and fcc Al.", "Our list of phases has no other structure of this formula, so none was compared.", "The relaxed crystal is itself among the listed phases, one from the Materials Project."], "values": {"formation_energy_eV_per_atom": -0.272, "energy_above_hull_meV_per_atom": 24, "cohesive_energy_eV_per_atom": 3.56, "band_gap_eV": 0.0, "states_at_fermi_level_per_eV_per_atom": 0.74, "unenhanced_sommerfeld_coefficient_mJ_per_K2_per_mol_of_atoms": 1.74, "density_g_per_cm3": 4.67, "volume_Å3_per_atom": 29.24, "magnetic_order": "none", "dimensions_of_bonding": 3, "is_polar": false, "nearest_neighbours_Å": {"La–Al": 3.36, "La–Mg": 3.36}, "neighbours": {"La": "4 Mg at 3.36 Å, 4 Al at 3.36 Å and 6 La at 3.88 Å", "Mg": "8 La at 3.36 Å [cube]", "Al": "8 La at 3.36 Å [cube]"}, "shortest_distances_of_other_pairs_Å": {"Mg–Al": 3.88}, "lowest_mixture_of_other_formulas": [{"formula": "LaAl", "space_group": "Cmcm", "share_of_atoms": 0.375, "formation_energy_eV_per_atom": -0.466, "structure_is_from": "the Materials Project"}, {"formula": "LaMg2", "space_group": "Fd-3m", "share_of_atoms": 0.375, "formation_energy_eV_per_atom": -0.15, "structure_is_from": "the Materials Project"}, {"formula": "La3Al", "space_group": "P6_3/mmc", "share_of_atoms": 0.25, "formation_energy_eV_per_atom": -0.259, "structure_is_from": "the Materials Project"}], "energy_above_that_mixture_meV_per_atom": 24}, "structure": {"cell": {"a": 7.763}, "sites": [["La", "8c", 0.25, 0.25, 0.25], ["Mg", "4a", 0, 0, 0], ["Al", "4b", 0.5, 0.5, 0.5]], "relaxed_in": "r²SCAN", "before_relaxation": {"source": "a calculated one from the Materials Project", "space_group": "Fm-3m", "cell": {"a": 7.755}, "sites": [["La", "8c", 0.25, 0.25, 0.25], ["Mg", "4a", 0, 0, 0], ["Al", "4b", 0.5, 0.5, 0.5]]}}, "notes_on_the_results": {"notes": ["No lower state came from starting with parallel or opposed spins."]}, "run_times": {"relaxation_and_ground_state": ["The learned potential PET-MAD, first guess at the structure, which DFT may not use (4 atoms): 15 s on 4 vCPUs (AMD EPYC).", "r²SCAN single point, 11 runs: from 4 s (4 atoms, 7×7×7 k-mesh, light settings) to 14 s (8 atoms, 256 k-points, spin-polarised, light settings) on 4 vCPUs (AMD EPYC), summing to 86 s.", "r²SCAN relaxation, 2 runs (4 atoms): 7 s (7×7×7 k-mesh, 4 steps) and 9 s (12×12×12 k-mesh, 2 steps) on 4 vCPUs (AMD EPYC).", "r²SCAN single point with band energies (4 atoms, 7×7×7 k-mesh, bands at 72 k-points): 7 s on 4 vCPUs (AMD EPYC).", "Together these used 8.3 vCPU-minutes."]}}